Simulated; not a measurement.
{"formula": "Cu2PS4", "space_group": "I-42m", "property": "optical response and colour of a metal", "method": {"name": "r²SCAN", "program": "dft", "known_error": "In our tests on 21 metals, its reflectance near 633 nm missed the measured one by 4 percentage points in the median, but by 19 to 28 in copper, TiN and AuAl₂, and in an earlier test by 38 in VN."}, "notes": ["The spectrum is that of independent particles, without local fields or spin–orbit coupling. The free electrons' damping isn't calculated, but taken as 0.1 eV. The transitions between bands are smeared by 0.1 eV, and their lifetimes, which would smooth peaks and dips, are left out.", "A reflectance is a flat surface's at normal incidence, and the colour is that of its mirror reflection in daylight. They and ε are means over polarisations. The film is free-standing and has that mean ε, and the sunlight is AM1.5G. The sphere is far smaller than the wavelength, and a value for a range is a mean over photon energy.", "r²SCAN puts the filled d bands of Cu too high, so any transitions from them begin too low, in a true metal by some tenths of an eV. These are the figures of the magnetic order that is given, and can change much with that order. The plasma energy and colour can be far off if the moments are false.", "The lowest plasmon is taken as the first energy at which ε₁ rises through zero with an ε₂ under 2, or under 5 if that zero is sharp. The strongest peak of energy loss can lie far higher."], "caution": "The crystal's structure or ground state is in some doubt; see the notes after the results.", "values": {"unscreened_plasma_energy_of_free_electrons_eV": 1.99, "least_unscreened_plasma_energy_over_polarisations_eV": 1.76, "polarisation_of_plasmon_and_onset": "across c", "lowest_plasmon_eV": 1.18, "interband_onset_eV": null, "width_of_clear_window_above_plasmon_eV": 0.0, "reflectance_percent": {"450 nm": 20, "550 nm": 13, "633 nm": 15, "650 nm": 15}, "permittivity_at_633_nm": {"ε1": 3.9, "ε2": 2.3}, "interband_ε2": {"0.5 eV": 8.8, "0.75 eV": 5.8, "1 eV": 6.1, "1.25 eV": 1.5, "1.5 eV": 2.3, "2 eV": 2.0, "3 eV": 1.0, "5 eV": 6.6}, "colour_CIELAB": {"L*": 44, "a*": 4, "b*": -13, "C*": 13}, "sunlight_absorbed_by_an_opaque_piece_percent": 78, "daylight_through_a_10_nm_film_percent": 88, "width_of_hyperbolic_range_eV": 0.0, "absorption_of_a_small_sphere_in_water_um2_per_um3": {"400 to 700 nm": 3.1, "700 to 1350 nm": 11}, "mean_interband_ε2_from_800_to_2500_nm": 4.5}, "structure": {"cell": {"a": 5.531, "c": 8.917}, "sites": [["Cu", "4d", 0, 0.5, 0.25], ["P", "2a", 0, 0, 0], ["S", "8i", 0.2238, 0.2238, 0.1214]], "relaxed_in": "r²SCAN", "starting_structure": "a calculated one from the Alexandria database"}, "ground_state": {"method": "r²SCAN", "program": "dft", "energy_above_hull_meV_per_atom": 0, "magnetic_order": "ferromagnetic"}, "notes_on_the_results": {"notes": ["The free electrons' plasma energy is 1.99 eV (2.1 across c and 1.8 along c). The plasmon is given for light polarised across c, where the crystal conducts best. With the transitions between bands, the lowest plasmon lies at 1.18 eV, where that polarisation's ε₁ rises through zero and ε₂, with the free electrons' part, is 2.1. With such a loss a zero counts only if its width is under a fifth of its energy, and this one's width is 0.23 eV, which depends on the assumed damping. By axis, the lowest plasmons are: 1.18 eV across c and 1.20 eV (a zero at 0.83 eV is too damped) along c.", "Up to 8 eV, the mean ε₂ of the transitions between bands has local peaks of 2.3 at 1.6 eV and 8.8 at 4.4 eV. For light polarised across c, the ε₂ of the transitions between bands is already over 1 at 0.3 eV, the lowest energy that is looked at, so no onset is given. But it falls under 1 higher up. Counting only energies below 5 eV, it stays there longest from 2.15 eV, and that stretch ends at 3.01 eV. It is over 1 at the plasmon, so no clear window, in which it would stay under 1, opens there.", "At 633 nm, depending on the polarisation, it reflects 16% across c and 12% along c, a contrast of 4 points.", "Between 0.5 and 5 eV, a small sphere of it in water absorbs with its most prominent peak at 1.11 eV, where its cross-section for each volume is 28 μm² per μm³ and ε is −2.2 + 2.9i for the polarisation that absorbs most. By 5 eV that cross-section has risen further, to 36. The sphere's plasmon needs ε₁ near −3.5 and a small ε₂.", "The remaining notes are on the crystal's structure and ground state.", "DFT often gives a metal weak moments that the real one lacks, so this one's may not be real."]}, "run_times": {"this_property": ["r²SCAN single point with independent-particle optics (7 atoms, 9×9×9 k-mesh, 40 empty bands, spin-polarised): 18 min on 4 vCPUs (AMD EPYC)."]}}